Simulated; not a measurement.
{"formula": "SrBe2N2", "space_group": "I4/mcm", "property": "point defect", "of": {"defect": "Si on N's site"}, "method": {"name": "r²SCAN supercell at one k-point, searched from several starting structures in PBEsol, corrected for its size, and set against HSE06's band edges", "program": "VASP 6.6.1, with our DFT code for the band edges and the permittivity, and pydefect 0.10.1 for the correction", "known_error": "Twenty-four acceptors' levels were 0.26 eV from measured ones on average, and mostly too deep; formation energies were 0.5 eV off for Schottky and Frenkel pairs, nearly all in halides, and a like calculation of neutral oxygen vacancies was 0.8 eV off."}, "notes": ["Charges from +3 to −1 were calculated, in a supercell of 80 atoms whose images lie 10.9 Å apart. There, at one mean-value k-point, away from Γ, VASP relaxed 19 defect structures with PBEsol, and then, with r²SCAN, the best at each charge that the defect held. A relaxation stops, often at its first step in the second functional, once it is predicted to gain under 4 meV more in the first or 8 meV in the second, and that gain is counted. One that runs out of steps may have up to 50 meV left. The size correction (after Kumagai and Oba) uses a static permittivity of 10.3 to 15.2 by axis.", "The remaining notes are on the crystal's structure and ground state.", "The gap in r²SCAN is typically 20 to 30% too narrow, by our tests."], "caution": "Some of these results are doubtful; see the notes after them.", "values": {"host_band_gap_eV": 3.06, "stable_charges": null, "transition_levels": [{"charges": "+3/+1", "above_valence_band_eV": null, "below_conduction_band_eV": null}, {"charges": "+1/0", "above_valence_band_eV": null, "below_conduction_band_eV": null}, {"charges": "0/-1", "above_valence_band_eV": 2.42, "below_conduction_band_eV": 0.65}], "formation_energy_with_fermi_level_at_valence_band_top_eV": {"+3": -0.55, "+2": 1.58, "+1": null, "0": 5.11, "-1": 7.53}, "formation_energy_with_fermi_level_in_mid_gap_eV": null, "growth_for_these_energies": {"favours_the_defect": "most", "chemical_potentials_from_elements_at_0_K_eV": {"Si": -0.8, "N": -2.64}, "in_equilibrium_with": ["solid Be₃N₂ from the Materials Project", "solid Sr₂Si from the Materials Project", "solid SrSi from the Materials Project"]}, "unpaired_electrons": {"+3": 0, "+1": 0, "0": 1, "-1": 0}, "capture_of_a_carrier": {"charge_before": -1, "captures": "hole", "zero_phonon_line_eV": 2.42, "relaxation_energy_eV": 0.66, "mean_phonon_energy_meV": 67, "huang_rhys_factor": 9.9, "classical_barrier_to_nonradiative_capture_eV": 1.18, "emission_peak_if_radiative_eV": 1.76, "emission_width_at_300_K_eV": 0.53}}, "structure": {"cell": {"a": 5.598, "c": 7.564}, "sites": [["Sr", "4a", 0, 0, 0.25], ["Be", "8h", 0.127, 0.627, 0], ["N", "8h", 0.3321, 0.8321, 0]], "relaxed_in": "r²SCAN", "starting_structure": "a measured one from the Crystallography Open Database"}, "ground_state": {"method": "r²SCAN", "program": "our DFT code", "energy_above_hull_meV_per_atom": 0, "magnetic_order": "none"}, "notes_on_the_results": {"notes": ["Aligned by the mean electrostatic potential, HSE06's valence-band top lies 0.67 eV below r²SCAN's, and its conduction-band bottom 0.07 eV above r²SCAN's, whose gap is 2.33 eV with the supercell's settings. Unless it is said below, a deep level stays put while those edges move, so its depth changes by that edge's shift.", "At a charge of −1, it has 3 Be at 2.06 to 2.11 Å and 2 Sr at 2.71 Å, where N had 3 Be at 1.62 to 1.67 Å and 2 Sr at 2.81 Å, and lies 0.9 Å off the site. At a charge of 0, with one unpaired electron and 40% of the atoms' spin on one Si, it has 3 Be at 2.03 to 2.08 Å and 2 Sr at 2.75 Å, where N had 3 Be at 1.62 to 1.67 Å and 2 Sr at 2.81 Å, and lies 0.6 Å off the site. At a charge of +3, it has 2 N at 1.84 Å and 1 Be at 2.18 Å, where N had 3 Be at 1.62 to 1.67 Å (of which 3 Be are now 2.39 to 3.36 Å away), and lies 1.7 Å off the site, and one Be atom has moved 2.2 Å away from the defect's site.", "At a charge of −1 the defect can capture a hole from the valence-band top, which frees 2.42 eV. The atoms then move, by 2.9 amu^½ Å in mass-weighted distance, and give 0.66 eV to phonons, so the emission peaks at 1.76 eV. Of that relaxation, 0.25 eV is the correction for the cell's size, mostly for the ions' polarisation beyond it. The motion and its forces are only those within the cell. By the forces that set off that motion, the phonons' mean energy is 67 meV, and so the Huang–Rhys factor is 9.9. That makes the band 0.49 eV wide at half its height in the cold, and 0.53 eV at 300 K. The two states' parabolas cross 1.2 eV up, which is the classical barrier to capture without light. Any error in HSE06's gap passes into these energies. Stiff modes rule the phonons' mean energy, so the Huang–Rhys factor is a lower bound. In our tests in GaN, this method's emission peaks were 0.15 to 0.9 eV too low.", "The closed shell at a charge of +1 came out unstable beside a stable open one, from whose structure it wasn't started. So a lower form or spin of it may have been missed, and its energy and levels aren't settled.", "These numbers aren't settled, and are only for information. The charges that came out stable are +3, 0 and −1. With the Fermi level at the valence-band top, the formation energy came out at 4.06 eV at a charge of +1. Counted from the valence-band top, the runs put the level (+3/0) at 1.88 eV. In mid-gap the formation energy came out at 4.05 eV.", "N₂ is taken as no richer than at 1000 K and 1 bar, and all else is at 0 K. With the Fermi level less than 0.18 eV above the valence-band top its energy is below zero, so it would form until it had pushed the Fermi level back.", "The size correction reaches 1.9 eV, so the energy at a charge of +3 is less sure. Its structure at a charge of +1 isn't described here, and may differ by bonds that are broken or made. No charge more positive than +3 was calculated, though it may reach one, so a level may be missing, and the formation energy too high. Only the nearest neighbours are listed, so longer bonds may be left out. HSE06 often makes so wide a gap too narrow, by a few tenths of an eV or, in the widest, by over 2 eV, so levels may lie further from one edge or both than is given, and one just inside the true gap may be missed. The edges' error also passes into the formation energies of charged states, and of those with a shallow or localised carrier."]}, "run_times": {"this_property": ["Our DFT code, r²SCAN single point (10 atoms, 75 k-points): 5 s on 4 vCPUs (Intel Xeon 6975P-C).", "Our DFT code, HSE06 single point with band energies (10 atoms, 75 k-points, bands at 6 k-points): 44 s on 16 vCPUs (AMD EPYC).", "Our DFT code, r²SCAN single point with band energies (10 atoms, 6×6×6 k-mesh, bands at 4 k-points): 7 s on 4 vCPUs (Intel Xeon 6975P-C).", "Our DFT code, r²SCAN DFPT Γ-point phonons, permittivity and Born charges with their ground state (10 atoms, 5×5×5 k-mesh, further k-points of its own for the field's response): 14 s on 16 vCPUs (AMD EPYC).", "pydefect, finite-size charge corrections, 21 runs: 2 to 3 s each on 4 vCPUs, summing to 51 s.", "Its runs, timed or not, include those on the perfect crystal, and any on an element, but not those behind its hull of competing phases."]}}